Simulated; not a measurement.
{"formula": "Sr2CaCu3O6", "space_group": "P4/mmm", "property": "altermagnetism and spin splitting", "method": {"name": "r²SCAN+U (U = 3 eV on Cu)", "program": "dft", "known_error": "Its classing of a given order agreed with a second analysis for all 137 antiferromagnets in our tests, so it is as sure as the calculated order and structure."}, "notes": ["These values belong to the calculated collinear order, which may well not be the real one, and another order would have others.", "The remaining notes are on the crystal's structure and ground state.", "r²SCAN+U can choose the wrong magnetic order, or give one to a crystal that really has none."], "caution": "The crystal's structure or ground state is in some doubt; see the notes after the results.", "structure": {"cell": {"a": 3.754, "c": 11.663}, "sites": [["Sr", "2g", 0, 0, 0.2971], ["Ca", "1a", 0, 0, 0], ["Cu", "1d", 0.5, 0.5, 0.5], ["Cu", "2h", 0.5, 0.5, 0.1462], ["O", "2h", 0.5, 0.5, 0.3463], ["O", "4i", 0, 0.5, 0.134]], "relaxed_in": "r²SCAN+U (U = 3 eV on Cu)", "starting_structure": "a calculated one from the Alexandria database"}, "values": {"is_altermagnet": false, "largest_spin_moment_within_a_sphere_μB": 0.45}, "ground_state": {"method": "r²SCAN+U", "program": "dft", "energy_above_hull_meV_per_atom": 90, "magnetic_order": "antiferromagnetic", "kind_of_order_is_decided_in_this_method": false}, "notes_on_the_results": {"notes": ["In the calculated order, spins are opposed in all of the Cu2–Cu2 pairs at 3.41 Å and in none at 3.75 Å. An element's sites are numbered as they come in the structure. The real crystal's pattern can be another.", "It isn't an altermagnet, since a translation takes one spin's atoms to the other's, which makes the two spins' bands the same at every k-point. None of the orders that were searched is one.", "The remaining notes are on the crystal's structure and ground state.", "The magnetic order is undecided, since the lowest states are too close to rank with confidence.", "The crystal comes out as a metal with its U, which suits insulators: a U favours moments, and an order of charges or orbitals that would open a gap can be missed."]}}